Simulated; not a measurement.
{"formula": "ReTcO6", "space_group": "Fm-3m", "property": "orbital make-up of the electronic states", "method": {"name": "r²SCAN, with Löwdin's projections of the states", "program": "our DFT code", "known_error": "In our tests on 61 crystals, our DFT code and VASP agreed within 0.05 eV on a centre and 1 point on a share nine times in ten, but another choice of orbitals often changes a share by 10 to 60% of itself, and typically moves a centre by 0.1 eV, or by 0.3 for an early metal's d and 0.7 for a metal's p."}, "notes": ["Our DFT code projects the states on free atoms' orbitals, made orthogonal by Löwdin's method, and our own script averages over energy, so counts and shares are approximate.", "A shell's centre is the mean energy of the middle 80% of its filled states, over all its element's atoms, and its marks are the means around their 10% and 90% points. Its count includes its share of the bonds, so a formally empty shell has one too.", "What a shell has below the lowest energy that is counted, as in the 2s bands of N, O and F, is left out, so its count can be short.", "Energies are from the Fermi level, and states are counted down to −12 eV. A shell may have gaps between its marks, so its centre is a mean and needn't be a level. Weight in a distant band can pull a mark far out, and the centre too.", "Densities of states are of both spins, and are converged to about 5%, except beside narrow peaks and in dips. Those at the Fermi level are averaged over about 0.1 eV, so beside a steep edge they take in its tail.", "The rest of the states lies in shells that aren't named, such as most elements' outer s, or in no orbital, as between the atoms. Most metals' empty p shells aren't projected on, so their neighbours' counts and shares take in part of that weight.", "These states are calculated without spin–orbit coupling, which would split Re 5d."], "structure": {"cell": {"a": 7.481}, "sites": [["Re", "4a", 0, 0, 0], ["Tc", "4b", 0.5, 0.5, 0.5], ["O", "24e", 0.2491, 0, 0]], "relaxed_in": "r²SCAN", "starting_structure": "a calculated one from the Open Quantum Materials Database"}, "values": {"filled_shells": {"Re 5d": {"electrons_per_atom": 4.0, "centre_eV": -6.04, "lower_mark_eV": -8.6, "upper_mark_eV": -1.8}, "Tc 4d": {"electrons_per_atom": 4.5, "centre_eV": -5.37, "lower_mark_eV": -8.6, "upper_mark_eV": -0.8}, "O 2p": {"electrons_per_atom": 4.7, "centre_eV": -4.41, "lower_mark_eV": -7.7, "upper_mark_eV": -1.9}}, "states_at_the_fermi_level_per_eV_per_atom": 0.24, "mean_states_per_eV_per_atom_in_ranges_from_the_fermi_level": {"−1.5 to 0 eV": 0.17, "−0.3 to 0 eV": 0.22, "0 to 0.3 eV": 0.28, "0 to 1.5 eV": 0.34}, "shares_at_the_fermi_level_percent": {"Tc 4d": 42, "O 2p": 39, "Re 5d": 18, "the rest": 2}, "states_at_the_fermi_level_per_eV_per_atom_of_its_element": {"Re 5d": 0.35, "Tc 4d": 0.8, "O 2p": 0.12}}, "ground_state": {"method": "r²SCAN", "program": "our DFT code", "energy_above_hull_meV_per_atom": 4, "magnetic_order": "none"}, "notes_on_the_results": {"notes": ["Within 1.5 eV of the Fermi level the density of states, per eV and atom and averaged over about 0.1 eV, is highest (0.51) at +0.70 eV. It stays above half of that from +0.03 to +1.33 eV. Within 1.5 eV of the Fermi level it is lowest (0.090) at +1.45 eV."]}, "run_times": {"this_property": ["Our DFT code, r²SCAN single point with density of states (8 atoms, 8×8×8 k-mesh, 15×15×15 k-mesh for the density of states): 14 s on 4 vCPUs (Intel Xeon)."]}}